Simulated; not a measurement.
{"material": "Zn₀.₁₈₇₅Cd₀.₃₁₂₅Mg₀.₅S/Ge on Ge(110)", "family": "junctions between semiconductors of different families", "design": {"substrate": "Ge", "face": "110", "first": "Zn0.1875Cd0.3125Mg0.5S", "second": "Ge"}, "junction": "Zn₀.₁₈₇₅Cd₀.₃₁₂₅Mg₀.₅S/Ge on Ge(110)", "substrate": "Ge", "face": "110", "method": "VASP. Each layer is strained to the substrate's lattice and relaxed in r²SCAN+rVV10. Its band edges are HSE06's, plus the shift that spin–orbit coupling gives the valence edge in r²SCAN. A superlattice of the two, relaxed in r²SCAN, lines them up. An alloy's conduction edge is the centre of its lowest unfolded valley. Its valence edge comes from the centre of its cell's three top levels, split again by the standard three-band formula, with its parents' calculated splitting under this strain and the cell's own strength of spin–orbit coupling.", "check_against_measurements": {"summary": "Against 14 measured junctions between families, the barrier for holes missed by 0.38 eV on average and by up to 0.75. Ten have germanium or its tin alloy as one side, six of them from one laboratory, and all ten steps came out too large in size. Only two join a III–V to a II–VI, and both came out about 0.2 eV too small. The other two, with silicon and copper chloride, came out 0.6 eV too small, and silicon-rich layers were left out of these rules after that was seen. Ten were measured on (001), where the offset depends on the interface's make-up, and all were calculated on (110). Barriers for electrons missed by 0.34 on average, their changes were no better than predicting none, and the gaps weren't scored.", "properties": {"barrier for holes": {"bar": "missed, with values 0.38 eV off on average against a bar of 0.34, though its error in a change is 0.17 where predicting no change has 0.49", "least_change_taken_as_resolved": "0.65 eV"}}, "failed": {"barrier for electrons": "an error in a change of 0.34 eV, against a bar of 0.17 and 0.33 for predicting no change"}}, "limits": "The atoms are at rest and the interfaces abrupt. Each layer is taken as coherent and uniform, whether or not it could be grown so. This method's gaps are mostly too small, by up to about 0.3 eV in cubic III–V compounds, 0.5 in cubic II–VI ones and 0.9 in ZnO, so it can close a narrow gap that is really open. Real interfaces between families mix and dope each other, which is left out. Against the centre of the top levels in cells of 256 atoms, in r²SCAN without spin–orbit coupling, an alloy's valence edge was mostly within 0.04 eV, but up to 0.12 too low in alloys of very unlike anions, whose highest, partly localised level lay up to 0.18 above it. The small cell also mixes the valleys, so the conduction edge can lie 0.3 eV above the cell's lowest level, and is then uncertain by about 0.1.", "definition": "A barrier is the step in energy that a carrier meets in passing from the first layer into the second, as the mean of the superlattice's two interfaces. For electrons it is the second layer's conduction edge less the first's, and for holes the first layer's valence edge less the second's.", "barriers_eV": {"HSE06": {"electrons": -0.031, "holes": -2.536}, "HSE06 with spin–orbit coupling": {"electrons": -0.031, "holes": -2.616}}, "alignment_as_calculated": "of type I, with both carriers in the second layer, though its smaller barrier is near enough to zero for the method's error to change the type", "first_layer": {"material": "Zn0.1875Cd0.3125Mg0.5S", "cell": "one special quasirandom structure of 32 atoms", "unstrained_a_by_Vegards_law_A": 5.663, "mean_strain_in_plane_percent": -0.23, "strain_along_growth_axis_percent": 0.18, "mean_tensile_stress_in_plane_GPa": -0.1, "mean_bond_lengths_A": {"Cd–S": 2.528, "Mg–S": 2.441, "Zn–S": 2.353}, "band_gap_eV": {"HSE06": 3.379, "HSE06 with spin–orbit coupling": 3.364}, "HSE06_valleys_above_conduction_edge_eV": {"Γ": [0.0], "X": [1.2, 1.18, 1.13], "Δ": [1.36, 1.34, 1.32], "L": [1.66, 1.65, 1.59, 1.59]}, "splitting_of_top_two_valence_bands_from_its_parents_under_this_strain_eV": 0.014, "small_cells_own_highest_level_above_the_valence_edge_eV": 0.035, "structure_before_relaxing": {"cell_A": [[7.99, 0.0, 0.0], [0.0, 11.3, 0.0], [0.0, 0.0, 8.02]], "symbols": ["Zn", "S", "Mg", "S", "Cd", "S", "Mg", "S", "Zn", "S", "Cd", "S", "Mg", "S", "Mg", "S", "Cd", "S", "Cd", "S", "Mg", "S", "Mg", "S", "Mg", "S", "Cd", "S", "Mg", "S", "Zn", "S"], "positions_A": [[0.0, 0.0, 1.002], [0.0, 1.412, 3.007], [1.998, 2.825, 3.007], [1.998, 4.238, 1.002], [0.0, 0.0, 5.012], [0.0, 1.412, 7.017], [1.998, 2.825, 7.017], [1.998, 4.238, 5.012], [0.0, 5.65, 1.002], [0.0, 7.062, 3.007], [1.998, 8.475, 3.007], [1.998, 9.888, 1.002], [0.0, 5.65, 5.012], [0.0, 7.062, 7.017], [1.998, 8.475, 7.017], [1.998, 9.888, 5.012], [3.995, 0.0, 1.002], [3.995, 1.412, 3.007], [5.993, 2.825, 3.007], [5.993, 4.238, 1.002], [3.995, 0.0, 5.012], [3.995, 1.412, 7.017], [5.993, 2.825, 7.017], [5.993, 4.238, 5.012], [3.995, 5.65, 1.002], [3.995, 7.062, 3.007], [5.993, 8.475, 3.007], [5.993, 9.888, 1.002], [3.995, 5.65, 5.012], [3.995, 7.062, 7.017], [5.993, 8.475, 7.017], [5.993, 9.888, 5.012]]}, "structure_after_relaxing": {"cell_A": [[7.99, 0.0, 0.0], [0.0, 11.3, 0.0], [0.0, 0.0, 8.023]], "symbols": ["Zn", "S", "Mg", "S", "Cd", "S", "Mg", "S", "Zn", "S", "Cd", "S", "Mg", "S", "Mg", "S", "Cd", "S", "Cd", "S", "Mg", "S", "Mg", "S", "Mg", "S", "Cd", "S", "Mg", "S", "Zn", "S"], "positions_A": [[-0.018, 0.003, 0.956], [0.042, 1.34, 2.889], [1.968, 2.86, 2.982], [1.952, 4.31, 0.989], [-0.015, 0.014, 5.055], [-0.003, 1.45, 7.141], [1.994, 2.855, 7.048], [1.997, 4.233, 5.026], [0.004, 5.651, 0.95], [-0.002, 6.875, 2.948], [1.954, 8.463, 2.983], [1.874, 9.933, 0.939], [-0.0, 5.628, 5.046], [-0.036, 7.05, 7.066], [1.993, 8.448, 7.05], [2.04, 9.853, 5.081], [4.007, -0.008, 0.976], [3.936, 1.408, 3.067], [6.009, 2.861, 2.986], [6.042, 4.347, 0.939], [3.997, -0.023, 5.044], [3.997, 1.487, 6.962], [5.997, 2.853, 7.05], [5.989, 4.273, 5.084], [3.996, 5.679, 0.974], [3.993, 6.979, 3.005], [6.032, 8.466, 2.988], [6.109, 9.877, 0.884], [3.995, 5.675, 5.047], [4.059, 7.13, 7.036], [6.033, 8.427, 7.045], [5.949, 9.805, 5.138]]}}, "second_layer": {"material": "Ge", "cell": "four atoms", "unstrained_a_by_Vegards_law_A": 5.65, "mean_strain_in_plane_percent": 0.0, "strain_along_growth_axis_percent": -0.0, "mean_tensile_stress_in_plane_GPa": -0.1, "mean_bond_lengths_A": {"Ge–Ge": 2.447}, "band_gap_eV": {"HSE06": 0.812, "HSE06 with spin–orbit coupling": 0.716}, "HSE06_valleys_above_conduction_edge_eV": {"L": [-0.0, -0.0, 0.0, 0.0], "Γ": [0.09], "Δ": [0.24, 0.24, 0.24], "X": [0.44, 0.44, 0.44]}, "r2SCAN_splitting_of_top_two_valence_bands_eV": 0.0, "structure_before_relaxing": {"cell_A": [[3.995, 0.0, 0.0], [0.0, 5.65, 0.0], [0.0, 0.0, 3.995]], "symbols": ["Ge", "Ge", "Ge", "Ge"], "positions_A": [[0.0, 0.0, 0.999], [0.0, 1.412, 2.996], [1.998, 2.825, 2.996], [1.998, 4.238, 0.999]]}, "structure_after_relaxing": {"cell_A": [[3.995, 0.0, 0.0], [0.0, 5.65, 0.0], [0.0, 0.0, 3.995]], "symbols": ["Ge", "Ge", "Ge", "Ge"], "positions_A": [[0.0, 0.0, 0.999], [0.0, 1.412, 2.996], [1.998, 2.825, 2.996], [1.998, 4.238, 0.999]]}}, "superlattice_before_relaxing": {"cell_A": [[7.99, 0.0, 0.0], [0.0, 11.3, 0.0], [0.0, 0.0, 32.027]], "symbols": ["Zn", "S", "Mg", "S", "Cd", "S", "Mg", "S", "Zn", "S", "Cd", "S", "Mg", "S", "Mg", "S", "Cd", "S", "Cd", "S", "Mg", "S", "Mg", "S", "Mg", "S", "Cd", "S", "Mg", "S", "Zn", "S", "Zn", "S", "Mg", "S", "Cd", "S", "Mg", "S", "Zn", "S", "Cd", "S", "Mg", "S", "Mg", "S", "Cd", "S", "Cd", "S", "Mg", "S", "Mg", "S", "Mg", "S", "Cd", "S", "Mg", "S", "Zn", "S", "Ge", "Ge", "Ge", "Ge", "Ge", "Ge", "Ge", "Ge", "Ge", "Ge", "Ge", "Ge", "Ge", "Ge", "Ge", "Ge", "Ge", "Ge", "Ge", "Ge", "Ge", "Ge", "Ge", "Ge", "Ge", "Ge", "Ge", "Ge", "Ge", "Ge", "Ge", "Ge", "Ge", "Ge", "Ge", "Ge", "Ge", "Ge", "Ge", "Ge", "Ge", "Ge", "Ge", "Ge", "Ge", "Ge", "Ge", "Ge", "Ge", "Ge", "Ge", "Ge", "Ge", "Ge", "Ge", "Ge", "Ge", "Ge", "Ge", "Ge", "Ge", "Ge", "Ge", "Ge"], "positions_A": [[7.973, 0.003, 0.956], [0.042, 1.34, 2.889], [1.968, 2.86, 2.982], [1.952, 4.31, 0.989], [7.975, 0.014, 5.055], [7.987, 1.45, 7.141], [1.994, 2.855, 7.048], [1.997, 4.233, 5.026], [0.004, 5.651, 0.95], [7.988, 6.875, 2.948], [1.954, 8.463, 2.983], [1.874, 9.933, 0.939], [7.99, 5.628, 5.046], [7.954, 7.05, 7.066], [1.993, 8.448, 7.05], [2.04, 9.853, 5.081], [4.007, 11.292, 0.976], [3.936, 1.408, 3.067], [6.009, 2.861, 2.986], [6.042, 4.347, 0.939], [3.997, 11.277, 5.044], [3.997, 1.487, 6.962], [5.997, 2.853, 7.05], [5.989, 4.273, 5.084], [3.996, 5.679, 0.974], [3.993, 6.979, 3.005], [6.032, 8.466, 2.988], [6.109, 9.877, 0.884], [3.995, 5.675, 5.047], [4.059, 7.13, 7.036], [6.033, 8.427, 7.045], [5.949, 9.805, 5.138], [7.973, 0.003, 8.979], [0.042, 1.34, 10.912], [1.968, 2.86, 11.006], [1.952, 4.31, 9.012], [7.975, 0.014, 13.078], [7.987, 1.45, 15.164], [1.994, 2.855, 15.071], [1.997, 4.233, 13.049], [0.004, 5.651, 8.973], [7.988, 6.875, 10.971], [1.954, 8.463, 11.006], [1.874, 9.933, 8.963], [7.99, 5.628, 13.069], [7.954, 7.05, 15.09], [1.993, 8.448, 15.073], [2.04, 9.853, 13.105], [4.007, 11.292, 8.999], [3.936, 1.408, 11.09], [6.009, 2.861, 11.009], [6.042, 4.347, 8.963], [3.997, 11.277, 13.068], [3.997, 1.487, 14.985], [5.997, 2.853, 15.073], [5.989, 4.273, 13.108], [3.996, 5.679, 8.997], [3.993, 6.979, 11.029], [6.032, 8.466, 11.011], [6.109, 9.877, 8.907], [3.995, 5.675, 13.07], [4.059, 7.13, 15.06], [6.033, 8.427, 15.068], [5.949, 9.805, 13.162], [7.99, 0.0, 17.046], [7.99, 1.412, 19.043], [1.998, 2.825, 19.043], [1.998, 4.238, 17.046], [7.99, 0.0, 21.041], [7.99, 1.412, 23.038], [1.998, 2.825, 23.038], [1.998, 4.238, 21.041], [7.99, 0.0, 25.036], [7.99, 1.412, 27.033], [1.998, 2.825, 27.033], [1.998, 4.238, 25.036], [7.99, 0.0, 29.031], [7.99, 1.412, 31.029], [1.998, 2.825, 31.029], [1.998, 4.238, 29.031], [7.99, 5.65, 17.046], [7.99, 7.062, 19.043], [1.998, 8.475, 19.043], [1.998, 9.888, 17.046], [7.99, 5.65, 21.041], [7.99, 7.062, 23.038], [1.998, 8.475, 23.038], [1.998, 9.888, 21.041], [7.99, 5.65, 25.036], [7.99, 7.062, 27.033], [1.998, 8.475, 27.033], [1.998, 9.888, 25.036], [7.99, 5.65, 29.031], [7.99, 7.062, 31.029], [1.998, 8.475, 31.029], [1.998, 9.888, 29.031], [3.995, 0.0, 17.046], [3.995, 1.412, 19.043], [5.993, 2.825, 19.043], [5.993, 4.238, 17.046], [3.995, 0.0, 21.041], [3.995, 1.412, 23.038], [5.993, 2.825, 23.038], [5.993, 4.238, 21.041], [3.995, 0.0, 25.036], [3.995, 1.412, 27.033], [5.993, 2.825, 27.033], [5.993, 4.238, 25.036], [3.995, 0.0, 29.031], [3.995, 1.412, 31.029], [5.993, 2.825, 31.029], [5.993, 4.238, 29.031], [3.995, 5.65, 17.046], [3.995, 7.062, 19.043], [5.993, 8.475, 19.043], [5.993, 9.888, 17.046], [3.995, 5.65, 21.041], [3.995, 7.062, 23.038], [5.993, 8.475, 23.038], [5.993, 9.888, 21.041], [3.995, 5.65, 25.036], [3.995, 7.062, 27.033], [5.993, 8.475, 27.033], [5.993, 9.888, 25.036], [3.995, 5.65, 29.031], [3.995, 7.062, 31.029], [5.993, 8.475, 31.029], [5.993, 9.888, 29.031]]}, "superlattice_after_relaxing": {"cell_A": [[7.99, 0.0, 0.0], [0.0, 11.3, 0.0], [0.0, 0.0, 32.027]], "symbols": ["Zn", "S", "Mg", "S", "Cd", "S", "Mg", "S", "Zn", "S", "Cd", "S", "Mg", "S", "Mg", "S", "Cd", "S", "Cd", "S", "Mg", "S", "Mg", "S", "Mg", "S", "Cd", "S", "Mg", "S", "Zn", "S", "Zn", "S", "Mg", "S", "Cd", "S", "Mg", "S", "Zn", "S", "Cd", "S", "Mg", "S", "Mg", "S", "Cd", "S", "Cd", "S", "Mg", "S", "Mg", "S", "Mg", "S", "Cd", "S", "Mg", "S", "Zn", "S", "Ge", "Ge", "Ge", "Ge", "Ge", "Ge", "Ge", "Ge", "Ge", "Ge", "Ge", "Ge", "Ge", "Ge", "Ge", "Ge", "Ge", "Ge", "Ge", "Ge", "Ge", "Ge", "Ge", "Ge", "Ge", "Ge", "Ge", "Ge", "Ge", "Ge", "Ge", "Ge", "Ge", "Ge", "Ge", "Ge", "Ge", "Ge", "Ge", "Ge", "Ge", "Ge", "Ge", "Ge", "Ge", "Ge", "Ge", "Ge", "Ge", "Ge", "Ge", "Ge", "Ge", "Ge", "Ge", "Ge", "Ge", "Ge", "Ge", "Ge", "Ge", "Ge", "Ge", "Ge"], "positions_A": [[8.001, -0.055, 0.905], [0.059, 1.119, 2.95], [1.972, 2.615, 3.007], [1.926, 4.098, 0.988], [7.988, -0.255, 5.075], [7.987, 1.197, 7.149], [1.971, 2.614, 7.023], [1.983, 4.011, 5.027], [0.029, 5.593, 0.908], [7.994, 6.652, 3.006], [1.981, 8.212, 2.927], [1.898, 9.784, 0.925], [7.983, 5.407, 5.089], [7.938, 6.82, 7.092], [1.974, 8.202, 7.021], [2.06, 9.596, 5.049], [4.003, 11.286, 0.935], [3.934, 1.197, 3.172], [6.014, 2.611, 2.963], [6.077, 4.164, 0.912], [4.005, 11.039, 5.103], [3.987, 1.261, 7.001], [6.008, 2.596, 7.023], [5.999, 4.032, 5.073], [3.983, 5.463, 1.026], [4.0, 6.707, 3.084], [6.02, 8.217, 2.978], [6.11, 9.788, 0.962], [3.996, 5.408, 5.122], [4.043, 6.891, 7.075], [6.016, 8.195, 7.049], [5.944, 9.56, 5.14], [7.973, -0.244, 8.993], [0.042, 1.103, 10.912], [1.955, 2.626, 10.958], [1.94, 4.069, 8.98], [7.976, -0.264, 13.056], [7.989, 1.276, 15.109], [2.009, 2.673, 14.996], [1.977, 4.008, 12.973], [-0.011, 5.405, 8.983], [7.975, 6.621, 10.982], [1.957, 8.187, 10.95], [1.872, 9.686, 8.933], [7.97, 5.399, 13.092], [7.902, 6.939, 15.054], [1.991, 8.264, 15.041], [2.048, 9.6, 13.032], [3.992, 11.063, 9.036], [3.918, 1.184, 11.13], [6.003, 2.615, 10.962], [6.031, 4.099, 8.927], [3.991, 11.026, 13.08], [3.985, 1.213, 15.057], [5.969, 2.652, 15.047], [5.984, 4.022, 13.062], [3.987, 5.422, 9.015], [3.987, 6.697, 11.063], [6.01, 8.2, 10.972], [6.096, 9.648, 8.903], [3.988, 5.396, 13.113], [4.063, 6.926, 15.081], [5.978, 8.394, 15.132], [5.929, 9.578, 13.088], [7.989, 0.074, 17.16], [7.984, 1.677, 19.029], [1.995, 3.095, 19.027], [2.0, 4.379, 16.944], [7.995, 0.252, 21.029], [7.994, 1.665, 23.028], [2.002, 3.075, 23.055], [2.0, 4.471, 21.05], [7.997, 0.25, 25.023], [7.997, 1.669, 27.014], [2.013, 3.072, 27.055], [2.006, 4.489, 25.054], [7.997, 0.261, 29.003], [7.995, 1.504, 31.093], [1.97, 2.953, 30.939], [2.005, 4.519, 29.043], [7.976, 5.759, 17.14], [7.994, 7.329, 19.031], [1.993, 8.75, 19.073], [1.991, 9.979, 16.973], [7.996, 5.888, 21.019], [7.997, 7.309, 23.019], [2.001, 8.724, 23.06], [1.998, 10.139, 21.072], [7.998, 5.902, 25.022], [8.0, 7.324, 27.01], [2.012, 8.726, 27.05], [2.005, 10.139, 25.052], [7.999, 5.922, 29.0], [8.006, 7.156, 31.097], [1.994, 8.583, 30.932], [2.0, 10.152, 29.045], [3.988, 0.07, 17.151], [4.0, 1.679, 19.018], [5.993, 3.097, 19.065], [5.983, 4.357, 16.984], [3.995, 0.251, 21.019], [4.001, 1.667, 23.017], [5.998, 3.077, 23.061], [5.995, 4.483, 21.068], [4.003, 0.249, 25.007], [4.005, 1.651, 27.004], [5.995, 3.073, 27.046], [5.998, 4.492, 25.053], [4.007, 0.258, 29.007], [4.007, 1.622, 31.023], [6.038, 2.96, 30.917], [6.005, 4.519, 29.027], [4.001, 5.766, 17.163], [3.989, 7.338, 19.044], [5.994, 8.731, 19.072], [5.99, 9.966, 16.971], [3.994, 5.891, 21.026], [3.998, 7.312, 23.024], [5.999, 8.723, 23.052], [5.996, 10.143, 21.06], [4.002, 5.903, 25.024], [4.003, 7.305, 27.024], [5.995, 8.724, 27.054], [5.999, 10.137, 25.051], [4.006, 5.94, 29.051], [3.999, 7.206, 31.146], [6.016, 8.577, 30.961], [6.009, 10.143, 29.059]]}, "run_times": ["r²SCAN+rVV10 relaxation of a strained layer in VASP, 2 runs (4 to 32 atoms): 65 to 3,620 s each on 16 vCPUs (AMD EPYC, Intel Xeon).", "r²SCAN and HSE06 levels of a strained layer in VASP, 2 runs (4 to 32 atoms): 246 to 1,033 s each on 16 vCPUs (Intel Xeon).", "r²SCAN levels of a strained layer, without and with spin–orbit coupling, in VASP, 2 runs (4 to 32 atoms): 62 to 582 s each on 16 vCPUs (AMD EPYC, Intel Xeon).", "r²SCAN relaxation of the superlattice in VASP (128 atoms): 3,762 s on 60 vCPUs (AMD EPYC)."]}